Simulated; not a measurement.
{"property": "how strain changes a point defect's energies", "host": "B2 NiAl", "formula": "NiAl", "defect": "Au on a site of Ni", "symbol": "Au_Ni", "method": "Plane-wave PAW DFT, in a supercell of 128 sites with 6×6×6 k-points, Methfessel–Paxton smearing of 0.2 eV and the defect's own symmetry, at 0 K and without vibrations, dispersion or spin–orbit coupling. It started on that site and was rattled and relaxed, and no other site was searched. PBEsol relaxed the atoms to 0.005 eV/Å without strain, and to 0.01 at each strain of the series. r²SCAN and RPBE each moved the atoms again, without strain. Each method has its own lattice and elastic constants, and its cutoff's middle is 390 eV in PBEsol, 570 eV in r²SCAN and 390 eV in RPBE. Each relaxed cell was searched for lower electronic states of that symmetry. A strained one starts from the unstrained structure and magnetic order, so another form may come lower under strain. Dipoles come from the stress less the perfect supercell's, averaged over the defect's own symmetry.", "known_error": "On about 4×4×4 k-points the main method (PBEsol, or RPBE in Fe, Co and Ni) missed 63 measured volumes of solutes and vacancies in elemental metals by just over 25% of their mean size on average, with every clear sign right, which narrowly fails a mark that was set beforehand. It was worst in iron and for both vacancies that were checked, whose contractions came out about twice the measured ones. No compound was checked. The series' departures from straight lines depend on the k-mesh, and are unsure.", "definitions": "Strain and stress are positive in tension. The conventional cell's a lies along x and its b in the plane of x and y, and tensors are listed as xx, yy, zz, yz, xz and xy. The elastic dipole is minus the formation energy's slope in the strain, with the atoms' chemical potentials fixed. The relaxation volume is that energy's slope in the pressure, where 1 Å³ is 6.24 meV/GPa. It's the crystal's change of volume at a fixed number of sites. An atom's listed neighbours are only its nearest, and may leave out bonds that are over about a tenth longer. Under biaxial strain the crystal is a film on the named plane with a free face, and under uniaxial stress a bar along the named direction with free sides, both by linear elasticity.", "notes": [], "host_crystal": {"space_group": "Pm-3m", "a_b_c_Å": {"PBEsol": [2.862, 2.862, 2.862], "r²SCAN": [2.864, 2.864, 2.864], "RPBE": [2.916, 2.916, 2.916]}, "volume_per_atom_Å3": {"PBEsol": 11.72, "r²SCAN": 11.74, "RPBE": 12.4}, "bulk_modulus_GPa": {"PBEsol": 173, "r²SCAN": 176, "RPBE": 149}, "elastic_constants_in_PBEsol_GPa": {"C11": 225, "C12": 147, "C44": 128}}, "structure_in_PBEsol": {"point_group_within_0.04_Å": "m-3m", "in_words": "One Au has 8 Al at 2.59 Å and 6 Ni at 2.88 Å, and lies on a site of Ni, which in the perfect crystal has 8 neighbours at a mean 2.48 Å.", "nearest_atoms_Å": ["Au 0.00 0.00 0.00", "Al 1.49 1.49 1.49", "Al -1.49 1.49 1.49", "Al 1.49 1.49 -1.49", "Al -1.49 1.49 -1.49", "Al -1.49 -1.49 1.49", "Al 1.49 -1.49 1.49", "Al -1.49 -1.49 -1.49", "Al 1.49 -1.49 -1.49", "Ni 0.00 0.00 2.88", "Ni 2.88 0.00 0.00", "Ni -2.88 0.00 0.00", "Ni 0.00 0.00 -2.88", "Ni 0.00 2.88 0.00", "Ni 0.00 -2.88 0.00"]}, "Bader_charges_and_volumes_in_PBEsol": "Au -2.31 e and 23.5 Å³; the perfect host's Al +1.74 e and 6.2 Å³; the perfect host's Ni -1.74 e and 17.2 Å³", "elastic_dipole_eV": {"PBEsol": [9.2, 9.2, 9.2, 0.0, 0.0, 0.0], "r²SCAN": [9.7, 9.7, 9.7, 0.0, 0.0, 0.0], "RPBE": [8.4, 8.4, 8.4, 0.0, 0.0, 0.0]}, "relaxation_volume_Å3": {"PBEsol": 8.6, "r²SCAN": 8.8, "RPBE": 9.0}, "slopes_of_the_formation_energy": {"meV_per_%_of_biaxial_strain": {"(0 0 1)": {"PBEsol": -64, "r²SCAN": -70, "RPBE": -58}}, "meV_per_%_of_strain_under_uniaxial_stress": {"[1 0 0]": {"PBEsol": -19, "r²SCAN": -21, "RPBE": -18}}}, "agreement_of_the_methods": "Each of the defect's volumes and slopes has 3 methods. Of the 3 that aren't close to zero, they agree on every sign, and their range is a median 17% of the largest size.", "series_in_PBEsol": {"hydrostatic_pressure": {"volume_change_%": [-1.5, 0.0, 1.5], "pressure_GPa": [2.68, 0.0, -2.5], "defect": {"change_in_formation_energy_meV": [142, 0, -136], "mean_distance_from_Au_to_its_8_nearest_Al_Å": [2.575, 2.588, 2.601]}}, "biaxial_strain_on_(0 0 1)": {"strain_%": [-2.0, -1.0, 0.0, 1.0, 2.0], "stress_GPa": [-3.42, -1.75, 0.0, 1.86, 3.87], "volume_change_per_unit_strain": 0.69, "defect": {"change_in_formation_energy_meV": [132, 64, 0, -64, -126], "mean_distance_from_Au_to_its_8_nearest_Al_Å": [2.578, 2.583, 2.588, 2.595, 2.602]}}, "uniaxial_stress_along_[1 0 0]": {"strain_%": [-1.0, 0.0, 1.0], "stress_GPa": [-1.16, 0.0, 1.02], "volume_change_per_unit_strain": 0.21, "defect": {"change_in_formation_energy_meV": [19, 0, -20], "mean_distance_from_Au_to_its_8_nearest_Al_Å": [2.587, 2.588, 2.59]}}}, "run_times": ["PBEsol relaxation, in the DFT code (128 atoms): 26 s on 32 vCPUs (AMD EPYC).", "PBEsol relaxation and search for lower states of the perfect supercell, in the DFT code (128 atoms): 56 s on 32 vCPUs (AMD EPYC).", "PBEsol relaxation and search for lower states, in the DFT code (128 atoms): 77 s on 32 vCPUs (AMD EPYC).", "PBEsol relaxations and searches for lower states under strain of the perfect supercell, in the DFT code, 3 runs (128 atoms): 116 to 393 s each on 32 vCPUs (AMD EPYC).", "PBEsol relaxations and searches for lower states under strain, in the DFT code, 3 runs (128 atoms): 265 to 961 s each on 32 vCPUs (Intel Xeon).", "r²SCAN relaxation and search for lower states of the perfect supercell, in the DFT code (128 atoms): 123 s on 32 vCPUs (AMD EPYC).", "r²SCAN relaxation and search for lower states, in the DFT code (128 atoms): 330 s on 32 vCPUs (Intel Xeon).", "RPBE relaxation and search for lower states of the perfect supercell, in the DFT code (128 atoms): 76 s on 32 vCPUs (AMD EPYC).", "RPBE relaxation and search for lower states, in the DFT code (128 atoms): 324 s on 32 vCPUs (Intel Xeon)."]}